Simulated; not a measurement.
{"formula": "C9H14N2O2", "space_group": "P2_1", "property": "Bader charges", "method": {"name": "r²SCAN+rVV10, with Bader's analysis of the density", "program": "our DFT code", "known_error": "In our tests on over 100 crystals, our DFT code's and VASP's mean charges of an element differed by 0.01 e in the median, and by about 0.3 e at most, in perchlorates, where our DFT code's match a calculation with all the electrons."}, "notes": ["Sites are numbered by element in the order of the structure's list, and are given only where an element's atoms differ by 0.05 e or more.", "A Bader charge is not an oxidation state: in a salt it's usually smaller, and in an alloy it also counts how the atoms share the space.", "Our own script averages the atoms' charges, and gives any maximum of the density on a bond between two like atoms of a non-metal or metalloid to those atoms.", "The remaining notes are on the crystal's structure and ground state.", "In a crystal of molecules, the gap in r²SCAN+rVV10 was typically 35 to 45% narrower than by G₀W₀ in our tests."], "values": {"mean_charges_e": {"C": 0.47, "H": 0.07, "O": -1.25, "N": -1.31}, "charges_of_unlike_sites_e": {"C1": 0.34, "C2": 0.33, "C3": 0.03, "C4": 0.01, "C5": 1.55, "C6": 1.54, "C7": 0.03, "C8": 0.38, "C9": -0.01, "H1": 0.04, "H2": 0.02, "H3": 0.07, "H4": 0.04, "H5": 0.02, "H6": 0.06, "H7": 0.04, "H8": 0.01, "H9": 0.01, "H10": 0.02, "H11": 0.01, "H12": 0.51, "H13": 0.02, "H14": 0.06}, "mean_basin_volumes_Å3": {"C": 7.3, "H": 6.3, "O": 18.4, "N": 11.8}}, "structure": {"cell": {"a": 6.555, "b": 9.877, "c": 6.751, "beta": 92.85}, "sites": [["C", "2a", -0.0007, 0, 0.308], ["C", "2a", 0.0037, 0.2178, 0.1397], ["C", "2a", 0.1268, 0.7294, 0.6807], ["C", "2a", 0.1893, 0.5823, 0.6441], ["C", "2a", 0.1591, 0.3296, 0.114], ["C", "2a", 0.2678, 0.0473, 0.0773], ["C", "2a", 0.3031, 0.1314, 0.7316], ["C", "2a", 0.3658, 0.1538, 0.9514], ["C", "2a", 0.4055, 0.2312, 0.5965], ["H", "2a", 0.0367, 0.4023, 0.7607], ["H", "2a", 0.0333, 0.7687, 0.5552], ["H", "2a", 0.0952, 0.7141, 0.997], ["H", "2a", 0.0994, 0.9817, 0.4395], ["H", "2a", 0.1364, 0.1357, 0.7121], ["H", "2a", 0.2325, 0.5637, 0.4927], ["H", "2a", 0.256, 0.7973, 0.7086], ["H", "2a", 0.3179, 0.554, 0.745], ["H", "2a", 0.3476, 0.0277, 0.6961], ["H", "2a", 0.3484, 0.3339, 0.6145], ["H", "2a", 0.3789, 0.2027, 0.4412], ["H", "2a", 0.4365, 0.3611, 0.9954], ["H", "2a", 0.4299, 0.7343, 0.3702], ["H", "2a", 0.4689, 0.6376, 0.0315], ["O", "2a", 0.1307, 0.4463, 0.1703], ["O", "2a", 0.3375, 0.9308, 0.0925], ["N", "2a", 0.1047, 0.0868, 0.1707], ["N", "2a", 0.3264, 0.2902, 0.0221]], "relaxed_in": "r²SCAN+rVV10", "starting_structure": "a measured one from the Crystallography Open Database"}, "ground_state": {"method": "r²SCAN+rVV10", "program": "our DFT code", "energy_above_hull_meV_per_atom": 121, "magnetic_order": "none"}, "notes_on_the_results": {"notes": ["The remaining notes are on the crystal's structure and ground state.", "Its volume ends 9% smaller than in the measured structure from which it began. The calculation leaves out thermal and zero-point expansion."]}, "run_times": {"this_property": ["Our DFT code, r²SCAN+rVV10 single point with Bader charges (54 atoms, 96 k-points): 40 s on 16 vCPUs (Intel Xeon)."]}}